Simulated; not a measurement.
{"formula": "Tm2Ti2O7", "space_group": "Fd-3m", "property": "Bader charges", "method": {"name": "r²SCAN, with Bader's analysis of the density", "program": "our DFT code", "known_error": "In our tests on ten compounds of lanthanides with 4f in the core, our DFT code's charge on the lanthanide was 0.03 to 0.08 e higher than VASP's, and no other element's differed by more."}, "notes": ["Sites are numbered by element in the order of the structure's list, and are given only where an element's atoms differ by 0.05 e or more.", "A Bader charge is not an oxidation state: in a salt it's usually smaller, and in an alloy it also counts how the atoms share the space.", "Our own script averages the atoms' charges, and gives any maximum of the density on a bond between two like atoms of a non-metal or metalloid to those atoms.", "The remaining notes are on the crystal's structure and ground state.", "A real form can lie above another if it is made at high pressure or temperature. DFT can also misrank two forms, as r²SCAN puts rutile above anatase, and hcp Co above bcc.", "Tm is calculated as trivalent, with its 4f electrons held in the core, so their moment and levels are left out. Its PAW file is pslibrary's, regenerated with an added f projector that was set by agreement with VASP.", "Tm's empty 4f level may really lie below the conduction band, and narrow the gap.", "The gap in r²SCAN is usually too narrow, unless a real 4f level lies inside it."], "values": {"mean_charges_e": {"Tm": 2.24, "Ti": 2.39, "O": -1.32}, "charges_of_unlike_sites_e": {"O1": -1.43, "O2": -1.3}, "mean_basin_volumes_Å3": {"Tm": 12.0, "Ti": 6.7, "O": 12.5}}, "structure": {"origin_choice": 2, "cell": {"a": 9.996}, "sites": [["Tm", "16c", 0, 0, 0], ["Ti", "16d", 0.5, 0.5, 0.5], ["O", "8a", 0.125, 0.125, 0.125], ["O", "48f", 0.4176, 0.125, 0.125]], "relaxed_in": "r²SCAN", "starting_structure": "a calculated one from the Materials Project"}, "ground_state": {"method": "r²SCAN", "program": "our DFT code", "energy_above_hull_meV_per_atom": 16, "magnetic_order_without_4f_moments": "none"}, "notes_on_the_results": {"notes": ["The remaining notes are on the crystal's structure and ground state.", "The crystal lies 16 meV per atom above another structure of this formula, one from the Materials Project in space group P2_1."]}, "run_times": {"this_property": ["Our DFT code, r²SCAN single point with Bader charges (22 atoms, 6×6×6 k-mesh): 23 s on 4 vCPUs (AMD EPYC)."]}}